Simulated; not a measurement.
{"formula": "Nb2Co2Pd", "space_group": "P4/mbm", "property": "magnetic moments under pressure", "method": {"name": "r²SCAN, from cells of slightly less and more volume with the shape and atoms relaxed, at 0 K", "program": "dft", "known_error": "In our tests of r²SCAN on three strongly magnetic metals, the net moment's fall with pressure was within 12% of the measured one in two of them, but three times too small in YFe₂, and in 29 crystals whose d ln m/d ln V was 1 or more, another meta-GGA found no magnetic order in half, and typically differed by a factor of two in the rest."}, "notes": ["The remaining notes are on the crystal's structure and ground state.", "r²SCAN puts the magnetic metals Cr, Fe and Co too low in energy beside many of their compounds, so one that has been made can seem unstable, most of all where that element is among its competing phases.", "r²SCAN can give a metal moments that are too large, or that the real one lacks, and can choose the wrong order."], "values": {"log_moment_slope_with_log_volume": 6.39, "hydrostatic_bulk_modulus_GPa": 197}, "structure": {"cell": {"a": 6.906, "c": 2.988}, "sites": [["Nb", "4g", 0.1704, 0.6704, 0], ["Co", "4h", 0.3696, 0.8696, 0.5], ["Pd", "2b", 0, 0, 0.5]], "relaxed_in": "r²SCAN", "starting_structure": "a calculated one from the Alexandria database"}, "ground_state": {"method": "r²SCAN", "program": "dft", "energy_above_hull_meV_per_atom": 51, "magnetic_order": "antiferromagnetic"}, "notes_on_the_results": {"notes": ["With 2% less and more volume (steps of 0.02 in ln V), and the shape and atoms relaxed, in the same magnetic order, the pressure changes by +4.14 and −3.73 GPa, which is a bulk modulus of 197 GPa. Each 1% of volume changes a by 0.35% and c by 0.29%.", "The integral of the spin density's size, which is 0.39 μB per atom, changes by −12.69% when squeezed and by +12.87% when stretched, so d ln m/d ln V is 6.39."]}, "run_times": {"this_property": ["r²SCAN relaxation in a fixed cell, 5 runs (10 atoms, 600 k-points, spin-polarised): from 28 s (2 steps) to 43 s (4 steps) on 16 vCPUs (AMD EPYC), summing to 2.7 min."]}}